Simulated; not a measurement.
{"formula": "Ag2HfTe3", "space_group": "C2/m", "property": "band gap under pressure", "method": {"name": "r²SCAN+rVV10, from cells of slightly less and more volume with the shape and atoms relaxed, at 0 K", "program": "dft", "known_error": "In our tests of r²SCAN on nine mostly stiff crystals without moments, the gap's dE/d ln V was on average 1.0 eV from the measured one and its dE/dP 7 meV per GPa, though a soft crystal's error per GPa can be many times that."}, "notes": ["The slopes leave out spin–orbit coupling, which can change them.", "The remaining notes are on the crystal's structure and ground state.", "r²SCAN+rVV10 puts Cu's and Ag's filled d levels too high, so such a compound's gap is typically 0.6 to 1.1 eV too narrow, and can close.", "With spin–orbit coupling a gap in r²SCAN+rVV10 is usually too narrow, so it needn't be nearer the real one than the gap without."], "structure": {"cell": {"a": 20.942, "b": 4.199, "c": 7.515, "beta": 92.65}, "sites": [["Ag", "4i", 0.0392, 0, 0.1588], ["Ag", "4i", 0.2924, 0, 0.5482], ["Hf", "4i", 0.353, 0, 0.9353], ["Te", "4i", 0.0976, 0, 0.8335], ["Te", "4i", 0.2426, 0, 0.1958], ["Te", "4i", 0.4217, 0, 0.627]], "relaxed_in": "r²SCAN+rVV10", "starting_structure": "a calculated one, made by putting other elements into a structure from the Materials Project or the Crystallography Open Database and relaxing it with the learned potential PET-OMat"}, "values": {"gap_slope_with_pressure_meV_per_GPa": -58.2, "gap_slope_with_log_volume_eV": 2.36, "least_direct_gap_slope_with_log_volume_eV": 1.4, "hydrostatic_bulk_modulus_GPa": 40.5}, "ground_state": {"method": "r²SCAN+rVV10", "program": "dft", "energy_above_hull_meV_per_atom": 23, "band_gap_eV": 0.72, "band_gap_with_spin_orbit_eV": 0.59, "magnetic_order": "none"}, "notes_on_the_results": {"notes": ["With 2% less and more volume (steps of 0.02 in ln V), and the shape and atoms relaxed, the pressure changes by +0.86 and −0.76 GPa, which is a bulk modulus of 40.5 GPa. Each 1% of volume changes a by 0.30%, b by 0.27% and c by 0.45%, and the angles too.", "The r²SCAN+rVV10 gap changes by −49 meV when squeezed and by +45 meV when stretched, so dE/d ln V is 2.36 eV and dE/dP is −58.2 meV per GPa.", "The least direct gap changes by −28 meV when squeezed and by +28 meV when stretched, so its dE/d ln V is 1.40 eV and its dE/dP is −34.6 meV per GPa."]}, "run_times": {"this_property": ["r²SCAN+rVV10 relaxation in a fixed cell, 7 runs (12 atoms, 135 k-points): from 13 s to 45 s (both of those: 3 steps) on 16 vCPUs, summing to 3.8 min.", "r²SCAN+rVV10 single point with band energies, 3 runs (12 atoms, 80 k-points, bands at 36 k-points): 7 to 15 s each on 16 vCPUs, summing to 36 s.", "Together these used 70 vCPU-minutes."]}}